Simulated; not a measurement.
{"formula": "Ag3SbBr2F6", "space_group": "C2/m", "property": "core-level shift in X-ray photoemission", "of": {"line": "F 1s", "reference": "LiF, in space group 225"}, "method": {"name": "r²SCAN without spin–orbit coupling, with a core electron taken out of one atom in a supercell of 48 atoms, and the valence electrons relaxed (ΔSCF). Our own script subtracts the reference crystal's result", "program": "VASP 6.6.1, with our DFT code and pydefect 0.10.1 for a charged supercell's images", "known_error": "We have set no line of F against a measurement. Counted from the valence band's top, O's line in four ionic oxides came out 1.1 to 1.4 eV too high in our tests, and any such error in the reference's line makes this shift too low, unless this crystal shares it."}, "notes": ["The hole leaves the supercell charged. The screening part includes a correction of +0.60 eV for its periodic images, with the electrons' permittivity of 2.9 to 3.4 that our DFT code gives in r²SCAN.", "Counted from the valence band's top, as the known error's measurements of such crystals are too, a shift tells as much of that top as of the atom's charge. Counted from the Fermi level, as most spectra are, the line would lie higher by up to that top's real distance from the conduction band. The top is r²SCAN's, whose error differs between kinds of state, so a small shift between two crystals with unlike tops may be the functional's.", "The reference is counted from its valence band's top, so the shift is higher than it would be from its Fermi level, by up to its gap. The reference's hole is corrected for its periodic images, and that is subtracted with it.", "The sites of F are numbered as the structure lists them, and a value without a site is the mean over its atoms.", "A positive shift is a higher binding energy than the reference's. The initial-state part is from the level's depth in the ground state, and the screening part is positive where the hole is screened less well than in the reference. Satellites, vibrations and surfaces are left out.", "The level's depth is from the crystal's own cell, and the screening part from two runs of the supercell with the same settings, with the hole and without. There the hole's atom is a species of its own, and the others may have softer PAW files.", "The reference was calculated at its measured structure.", "The remaining notes are on the crystal's structure and ground state.", "r²SCAN puts Cu's and Ag's filled d levels too high, so such a compound's gap is typically 1 to 2 eV too narrow, and can close."], "structure": {"cell": {"a": 13.752, "b": 7.054, "c": 4.722, "beta": 92.15}, "sites": [["Ag", "2a", 0, 0, 0], ["Ag", "4f", 0.25, 0.25, 0.5], ["Sb", "2d", 0, 0.5, 0.5], ["Br", "4i", 0.1865, 0, 0.1392], ["F", "4i", 0.3896, 0, 0.7284], ["F", "8j", 0.0602, 0.3072, 0.7266]], "relaxed_in": "r²SCAN", "starting_structure": "a calculated one from the Alexandria database"}, "values": {"binding_energy_shift_eV": 2.83, "initial_state_part_eV": 4.24, "screening_part_eV": -1.41, "binding_energy_shift_by_site_eV": {"F1": 2.79, "F2": 2.85}, "initial_state_part_by_site_eV": {"F1": 4.23, "F2": 4.25}, "screening_part_by_site_eV": {"F1": -1.44, "F2": -1.39}, "counted_from": "the valence band's top", "reference_counted_from": "the valence band's top"}, "ground_state": {"method": "r²SCAN", "program": "our DFT code", "energy_above_hull_meV_per_atom": 2, "magnetic_order": "none"}, "notes_on_the_results": {"notes": ["Only the shift is given, since we have no measured line of the reference to set a scale."]}, "run_times": {"this_property": ["Our DFT code, r²SCAN DFPT permittivity and Born charges with their ground state (12 atoms, 90 k-points, further k-points of its own for the field's response): 2.5 min on 16 vCPUs (Intel Xeon).", "pydefect, image-charge correction, 2 runs: 2 s each on 4 vCPUs (AMD EPYC).", "Our DFT code, r²SCAN DFPT permittivity and Born charges with their ground state (2 atoms, 8×8×8 k-mesh, further k-points of its own for the field's response): 19 s on 4 vCPUs (Intel Xeon).", "Its runs, timed or not, include those on its reference."]}}